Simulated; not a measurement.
{"formula": "Ti2Mn3Sb2", "space_group": "R3m", "property": "Mössbauer parameters", "of": {"nucleus": "121Sb"}, "method": {"name": "r²SCAN", "program": "dft", "known_error": "In our tests its isomer shifts missed 16 measured ones by 0.5 mm/s on average, and its quadrupole couplings missed 83 measured ones of various elements, three of them Sb's, by 10% in the median."}, "notes": ["The parameters are for atoms at rest. Velocities are for the γ ray of 37.13 keV. The coupling is eQVzz, for the ground level's tabulated quadrupole moment Q of −543 mb (Stone, IAEA, INDC(NDS)-0833, 2021). A site's number counts its element's sites in the structure's order.", "The hyperfine field rests on the calculated magnetic order, leaves out its orbital and dipolar parts, and isn't given as a value. At Sb in Pd₂MnSb it was 15% too large (Phys. Rev. C 13, OSTI 7362589).", "The isomer shift is against InSb, from the density at the nucleus by a straight line that is fitted to the measured shifts of 16 sites. In our tests that line put InSb itself at +0.47 mm/s, and not at zero. How well it ranks similar crystals hasn't been tested.", "Spin–orbit coupling is left out, which can move the gradients at and beside Sb. In our tests it moved some heavy elements' by next to nothing, and Bi's in Bi₂Se₃ by over half.", "The gradients are those of the magnetic state, whose order, uneven filling of the orbitals or slight distortion can give a site a gradient or an asymmetry that the structure's symmetry forbids.", "The remaining notes are on the crystal's structure and ground state.", "r²SCAN can give a metal moments that are too large, or that the real one lacks, and can choose the wrong order.", "r²SCAN's large moments on Mn made several metals' volumes over 5% too large in our tests."], "structure": {"cell": {"a": 4.455, "c": 21.492}, "sites": [["Ti", "3a", 0, 0, 0], ["Ti", "3a", 0, 0, 0.4951], ["Mn", "3a", 0, 0, 0.1266], ["Mn", "3a", 0, 0, 0.6197], ["Mn", "3a", 0, 0, 0.8741], ["Sb", "3a", 0, 0, 0.2552], ["Sb", "3a", 0, 0, 0.7448]], "relaxed_in": "r²SCAN", "starting_structure": "a calculated one from the Open Quantum Materials Database"}, "values": {"sites": {"Sb1": {"isomer_shift_mm_per_s": 2.93, "quadrupole_coupling_mm_per_s": -0.74, "Vzz_1e21_V_per_m2": 1.69, "asymmetry": 0, "Vzz_axis": "along c (towards a neighbouring Mn)", "contact_hyperfine_field_T": null}, "Sb2": {"isomer_shift_mm_per_s": 2.44, "quadrupole_coupling_mm_per_s": -0.41, "Vzz_1e21_V_per_m2": 0.94, "asymmetry": 0, "Vzz_axis": "along c (towards a neighbouring Mn)", "contact_hyperfine_field_T": null}}, "mean_isomer_shift_mm_per_s": 2.69}, "ground_state": {"method": "r²SCAN", "program": "dft", "energy_above_hull_meV_per_atom": 90, "magnetic_order": "ferrimagnetic"}, "notes_on_the_results": {"notes": ["At Sb1 the calculation gives a contact hyperfine field of +14.7 T, counted as positive along the crystal's net spin moment.", "At Sb2 the calculation gives a contact hyperfine field of +21.8 T, counted as positive along the crystal's net spin moment.", "By Löwdin's projections, Sb1's valence shell holds 1.56 s and 3.98 p electrons, of which the p orbital along the axis of Vzz holds 1.33 electrons, and the two across it 1.32 each on average; Sb2's valence shell holds 1.60 s and 4.08 p electrons, of which the p orbital along the axis of Vzz holds 1.34 electrons, and the two across it 1.37 each on average. These counts move charge from anions to cations, so they compare only between sites with like neighbours, and to about 0.03 electron. In our tests an imbalance of under 0.2 electron followed the gradient poorly. In a few test crystals an s electron was worth about −19 mm/s of shift, and a p electron +1."]}, "run_times": {"this_property": ["r²SCAN single point with electric field gradients, 2 runs (7 atoms, spin-polarised): 78 s (1,568 k-points) and 5.5 min (4,000 k-points) on 16 vCPUs (Intel Xeon).", "r²SCAN single point (7 atoms, 864 k-points, spin-polarised): 3.2 min on 4 vCPUs (Intel Xeon).", "Together these used 2.0 vCPU-hours."]}}